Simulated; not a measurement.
{"formula": "MgRhAuIn", "space_group": "P4mm", "property": "plasma frequency and Fermi velocity", "method": {"name": "r²SCAN", "program": "The DFT code and BoltzTraP2 26.3.1", "known_error": "In our tests on 28 metals, its plasma frequencies missed the measured ones by 13% in the median and were mostly too high, most of all in the magnets Fe and FeSn, at 1.7 and 2.6 times the measured."}, "notes": ["BoltzTraP2 interpolated the bands from 256 irreducible k-points. The sums over the Fermi surface are at 300 K, without spin–orbit coupling. The plasma frequency is Drude's, unscreened. All electrons are taken to have one mean free path λ, which isn't calculated. Correlations that make electrons heavier are left out."], "structure": {"cell": {"a": 3.242, "c": 6.483}, "sites": [["Mg", "1a", 0, 0, 0], ["Rh", "1b", 0.5, 0.5, 0.2333], ["Au", "1b", 0.5, 0.5, 0.7515], ["In", "1a", 0, 0, 0.4662]], "relaxed_in": "r²SCAN", "starting_structure": "a calculated one from the Alexandria database"}, "values": {"plasma_frequency_eV": 5.75, "rms_fermi_velocity_1e5_m_per_s": 7.97, "resistivity_times_mean_free_path_1e-16_ohm_m2": 12.5, "lowest_plasma_frequency_eV": 5.37, "highest_plasma_frequency_eV": 6.44, "resistivity_times_mean_free_path_along_best_axis_1e-16_ohm_m2": 9.64, "resistivity_times_mean_free_path_along_worst_axis_1e-16_ohm_m2": 14.6}, "ground_state": {"method": "r²SCAN", "program": "dft", "energy_above_hull_meV_per_atom": 92, "magnetic_order": "none"}, "notes_on_the_results": {"notes": ["The plasma frequency is 5.37 eV in the ab plane and 6.44 along c, with a root mean square of 5.75. On their own k-mesh, these sums have 0.34 states per eV and atom at the Fermi level.", "The resistivity times λ is 14.6 × 10⁻¹⁶ Ω m² in the ab plane and 9.64 along c, with a harmonic mean of 12.5."]}, "run_times": {"this_property": ["r²SCAN single point with band energies, 3 runs (4 atoms, 648 k-points): from 14 s (bands at 108 k-points) to 16 s (bands at 256 k-points) on 4 vCPUs (AMD EPYC), summing to 44 s.", "BoltzTraP2, band interpolation and Boltzmann transport, 2 runs (4 atoms, 5 bands): 15 s (256 irreducible k-points) and 17 s (108 irreducible k-points) on 4 vCPUs (Intel Xeon).", "Together these used 5.1 vCPU-minutes."]}}